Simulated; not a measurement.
{"formula": "Rh4Zn5Ge", "space_group": "C2/m", "property": "orbital make-up of the electronic states", "method": {"name": "r²SCAN, with Löwdin's projections of the states", "program": "our DFT code", "known_error": "In our tests on 61 crystals, our DFT code and VASP agreed within 0.05 eV on a centre and 1 point on a share nine times in ten, but another choice of orbitals often changes a share by 10 to 60% of itself, and typically moves a centre by 0.1 eV, or by 0.3 for an early metal's d and 0.7 for a metal's p."}, "notes": ["Our DFT code projects the states on free atoms' orbitals, made orthogonal by Löwdin's method, and our own script averages over energy, so counts and shares are approximate.", "A shell's centre is the mean energy of the middle 80% of its filled states, over all its element's atoms, and its marks are the means around their 10% and 90% points. Its count includes its share of the bonds, so a formally empty shell has one too.", "In our tests against measurement (in arXiv:1505.05245 and arXiv:2007.11150), r²SCAN put the d states of Zn and Cd 1.6 to 3.2 eV too high.", "Energies are from the Fermi level, and states are counted down to −12 eV, or −17 for Zn 3d, Ge 4s and Ge 4p. A shell may have gaps between its marks, so its centre is a mean and needn't be a level. Weight in a distant band can pull a mark far out, and the centre too.", "Densities of states are of both spins, and are converged to about 5%, except beside narrow peaks and in dips. Those at the Fermi level are averaged over about 0.1 eV, so beside a steep edge they take in its tail.", "The rest of the states lies in shells that aren't named, such as most elements' outer s, or in no orbital, as between the atoms. Most metals' empty p shells aren't projected on, so their neighbours' counts and shares take in part of that weight."], "values": {"filled_shells": {"Rh 4d": {"electrons_per_atom": 8.7, "centre_eV": -2.5, "lower_mark_eV": -5.2, "upper_mark_eV": -1.0}, "Zn 3d": {"electrons_per_atom": 10.0, "centre_eV": -7.41, "lower_mark_eV": -8.1, "upper_mark_eV": -6.7}, "Ge 4s": {"electrons_per_atom": 1.4, "centre_eV": -9.87, "lower_mark_eV": -11.3, "upper_mark_eV": -4.3}, "Ge 4p": {"electrons_per_atom": 3.1, "centre_eV": -4.66, "lower_mark_eV": -7.8, "upper_mark_eV": -1.3}}, "states_at_the_fermi_level_per_eV_per_atom": 0.27, "mean_states_per_eV_per_atom_in_ranges_from_the_fermi_level": {"−1.5 to 0 eV": 0.74, "−0.3 to 0 eV": 0.31, "0 to 0.3 eV": 0.24, "0 to 1.5 eV": 0.32}, "shares_at_the_fermi_level_percent": {"Rh 4d": 52, "Ge 4p": 10, "Zn 3d": 2, "Ge 4s": 2, "the rest": 33}, "states_at_the_fermi_level_per_eV_per_atom_of_its_element": {"Rh 4d": 0.36, "Zn 3d": 0.011, "Ge 4s": 0.051, "Ge 4p": 0.28}}, "structure": {"cell": {"a": 13.804, "b": 4.036, "c": 5.249, "beta": 111.56}, "sites": [["Rh", "4i", 0.1923, 0, 0.6068], ["Rh", "4i", 0.4184, 0, 0.2051], ["Zn", "2a", 0, 0, 0], ["Zn", "4i", 0.2098, 0, 0.1134], ["Zn", "4i", 0.3851, 0, 0.6901], ["Ge", "2c", 0, 0, 0.5]], "relaxed_in": "r²SCAN", "starting_structure": "a calculated one from the Alexandria database"}, "ground_state": {"method": "r²SCAN", "program": "our DFT code", "energy_above_hull_meV_per_atom": 64, "magnetic_order": "none"}, "notes_on_the_results": {"notes": ["Within 1.5 eV of the Fermi level the density of states, per eV and atom and averaged over about 0.1 eV, is highest (1.56) at −1.35 eV. Within 1.5 eV of the Fermi level it is lowest (0.22) at +0.50 eV."]}, "run_times": {"this_property": ["Our DFT code, r²SCAN single point with density of states (10 atoms, 567 k-points, 4,046-point k-mesh for the density of states): 68 s on 16 vCPUs (AMD EPYC)."]}}